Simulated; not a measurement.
{"formula": "TlRuF6", "space_group": "R-3m", "property": "magnetic ground state among collinear orders", "method": {"name": "r²SCAN", "program": "dft", "known_error": "On insulators without a U in our tests, it told rightly whether a magnet has a net moment or is an antiferromagnet in 124 of 135, missed measured ordered moments by 0.4 μB on average, and gave an order to 9 of 22 that really have none. Its competing phases and elements may have used any of our builds. Put on one zero, their energies agreed within 0.13 meV per atom in nine of ten, but about one magnetic run in fifty ended in another state."}, "notes": ["The moments are spins alone, and a site's is that within a sphere whose radius is about 0.4 of its atom's shortest bond. That holds only a third to three quarters of a 4d or 5d ion's spin.", "The values with spin–orbit coupling rest on a further run, with no atom moved and the spins started along c. All the others leave it out.", "The magnetic orders were compared without spin–orbit coupling, which is strong on Ru, and can change which is lowest."], "caution": "Some of these results are doubtful; see the notes after them.", "structure": {"cell": {"a": 7.681, "c": 7.56}, "sites": [["Tl", "3a", 0, 0, 0], ["Ru", "3b", 0, 0, 0.5], ["F", "18h", 0.1134, 0.8866, 0.646]], "relaxed_in": "r²SCAN", "starting_structure": "a calculated one from the Alexandria database"}, "values": {"magnetic_order": "antiferromagnetic", "kind_of_order_is_decided_in_this_method": true, "net_moment_μB_per_formula_unit": 0.0, "site_moments_μB": {"Ru": [1.62, -1.62], "F": [0.12, -0.12]}, "with_spin_orbit": {"sizes_of_spin_moments_μB": {"Ru": 1.61}}, "without_it_on_the_same_k_points": {"sizes_of_spin_moments_μB": {"Ru": 1.62}}, "list_of_orders": [{"order": "the ground state's order (spins opposed in all of the Ru–Ru pairs at 5.10 Å)", "energy_meV_per_magnetic_atom": -3.8}, {"order": "spins opposed in half of the Ru–Ru pairs at 5.10 Å", "energy_meV_per_magnetic_atom": -3.1}, {"order": "spins opposed in 2/3 of the Ru–Ru pairs at 5.10 Å", "energy_meV_per_magnetic_atom": -2.9}, {"order": "spins opposed in 1/3 of the Ru–Ru pairs at 5.10 Å", "energy_meV_per_magnetic_atom": -2.5}, {"order": "parallel spins", "energy_meV_per_magnetic_atom": 0}]}, "ground_state": {"method": "r²SCAN", "program": "dft", "energy_above_hull_meV_per_atom": 0}, "notes_on_the_results": {"notes": ["By their coarse meshes of k-points, the list's energies can be several meV off.", "The crystal's relaxation began in space group C2/m with 8 atoms in the primitive cell, and ended within 0.03 Å of the higher symmetry of space group R-3m.", "Spins are opposed in all of the Ru–Ru pairs at 5.10 Å and in none at 6.71 Å. The spins form alternating (001) layers, 2.5 Å apart.", "This is the lowest state found from six collinear starts. The list's distances and energies, per Ru, are from rougher runs with fewer k-points, on the structure relaxed from parallel spins. With the two compared states relaxed and with the full k-points, this state lies 3.8 meV per Ru below parallel spins. The list leaves out the state without moments, which lies at +1549.", "Without a U, the gap in r²SCAN of a compound with moments on an open d shell can be several times too narrow."]}}